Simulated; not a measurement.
{"formula": "C14H23NOSi", "space_group": "P-1", "property": "effective masses", "method": {"name": "r²SCAN+rVV10 without spin–orbit coupling or phonons, as the bare bands' conductivity masses, averaged over each edge's carriers at 300 K", "program": "The DFT code and BoltzTraP2 26.3.1", "known_error": "We have no test on crystals of molecules, whose masses depend strongly on the functional, and whose real carriers often hop as small polarons."}, "notes": ["A carrier's mass is the harmonic mean over directions.", "The distance to the next band is the least at one k-point, among the states within 0.1 eV of the edge.", "A density-of-states mass gives the effective density of states at 300 K, and can lie under the conductivity mass where a band isn't parabolic.", "Values are capped at 50 mₑ. A heavier mass is only rough, and the interpolation's noise can make it far too light.", "Coordinates of k are in the reciprocal axes of the conventional cell.", "The remaining notes are on the crystal's structure and ground state.", "In a crystal of molecules, the gap in r²SCAN+rVV10 was typically 35 to 45% narrower than by G₀W₀ in our tests."], "values": {"electron_mass_mₑ": 1.3, "electron_masses_by_direction_mₑ": {"at 17° from [111]": 1.0, "at 9° from b": 1.3, "at 23° from [10−1]": 1.7}, "electron_density_of_states_mass_mₑ": 1.1, "effective_density_of_conduction_states_at_300_K_per_cm3": 2.8e+19, "conduction_bottom_at": "Γ", "distance_to_the_next_conduction_band_eV": 0.23, "hole_mass_mₑ": 2.9, "hole_masses_by_direction_mₑ": {"at 19° from a": 1.6, "at 11° from [110]": 2.4, "normal to the ab plane": "over 50"}, "hole_density_of_states_mass_mₑ": 3.4, "effective_density_of_valence_states_at_300_K_per_cm3": 1.6e+20, "valence_top_at": "zone-boundary point k = (0.5, −0.5, 0)", "distance_to_the_next_valence_band_eV": 0.06}, "structure": {"cell": {"a": 6.55, "b": 9.323, "c": 12.055, "alpha": 107.31, "beta": 102.81, "gamma": 98.02}, "sites": [["N", "2i", 0.1533, 0.2709, 0.0158], ["H", "2i", -0.0052, 0.3626, 0.4956], ["H", "2i", 0.0172, 0.155, 0.3271], ["H", "2i", 0.0606, 0.8747, 0.4504], ["H", "2i", 0.0814, 0.9413, 0.8315], ["H", "2i", 0.134, 0.5388, 0.1579], ["H", "2i", 0.1323, 0.4697, 0.3417], ["H", "2i", 0.1239, 0.2256, 0.2254], ["H", "2i", 0.1703, 0.6588, 0.8501], ["H", "2i", 0.2053, 0.1741, 0.5425], ["H", "2i", 0.201, 0.1067, 0.7267], ["H", "2i", 0.259, 0.6651, 0.3823], ["H", "2i", 0.2395, 0.9253, 0.0278], ["H", "2i", 0.2465, 0.6013, 0.6467], ["H", "2i", 0.2587, 0.5556, 0.9449], ["H", "2i", 0.3871, 0.4569, 0.5974], ["H", "2i", 0.3613, 0.9525, 0.6168], ["H", "2i", 0.4471, 0.09, 0.1085], ["H", "2i", 0.4356, 0.7754, 0.6067], ["H", "2i", 0.461, 0.1082, 0.4687], ["H", "2i", 0.4584, 0.3448, 0.8761], ["H", "2i", 0.4894, 0.9065, 0.1081], ["H", "2i", 0.4884, 0.4186, 0.178], ["H", "2i", 0.4919, 0.6987, 0.2661], ["Si", "2i", 0.2758, 1.008, 0.248], ["C", "2i", -0.0186, 0.4281, 0.7916], ["C", "2i", 0.0118, 0.2666, 0.7926], ["C", "2i", 0.0571, 0.3695, 0.5896], ["C", "2i", 0.063, 0.1215, 0.2427], ["C", "2i", 0.105, 0.5825, 0.3403], ["C", "2i", 0.0905, 0.2112, 0.5926], ["C", "2i", 0.0923, 0.2717, 0.9185], ["C", "2i", 0.1788, 0.2197, 0.7236], ["C", "2i", 0.1967, 0.5454, 0.85], ["C", "2i", 0.2709, 0.488, 0.6484], ["C", "2i", 0.3715, 0.9788, 0.1105], ["C", "2i", 0.3587, 0.4972, 0.7798], ["C", "2i", 0.392, 0.3388, 0.7826], ["C", "2i", 0.5052, 0.1057, 0.3861], ["O", "2i", 0.1884, 0.8391, 0.2624]], "relaxed_in": "r²SCAN+rVV10", "starting_structure": "a measured one from the Crystallography Open Database"}, "ground_state": {"method": "r²SCAN+rVV10", "program": "dft", "energy_above_hull_meV_per_atom": 148, "magnetic_order": "none"}, "notes_on_the_results": {"notes": ["Holes, whose edge lies at the zone-boundary point k = (0.5, −0.5, 0): 1.62 mₑ at 19° from a, 2.35 at 11° from [110] and 230 normal to the ab plane, with a harmonic mean of 2.87. Their density-of-states mass, with all bands and valleys, is 3.41 mₑ. At the edge's own wavevector, the next band lies 0.10 eV lower. Among the states within 0.1 eV of the edge, that vertical distance falls to about 0.06 eV.", "The remaining notes are on the crystal's structure and ground state.", "Its volume ends 7% smaller than in the measured structure from which it began. The calculation leaves out thermal and zero-point expansion."]}, "run_times": {"this_property": ["r²SCAN+rVV10 single point with band energies, 5 runs (80 atoms, 16 k-points): from 35 s (bands at 43 k-points) to 80 s (bands at 320 k-points) on 16 vCPUs, summing to 4.8 min.", "BoltzTraP2, band interpolation and Boltzmann transport (80 atoms, 5 bands, 406 irreducible k-points): 3 s on 4 vCPUs (AMD EPYC).", "Together these used 76 vCPU-minutes."]}}